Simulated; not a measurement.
{"formula": "V2O3", "space_group": "C2/c", "property": "core-level shift in X-ray photoemission", "of": {"line": "V 2p", "reference": "vanadium, in space group 229"}, "method": {"name": "r²SCAN without a U or spin–orbit coupling, with a core electron taken out of one atom in a supercell of 80 atoms, and the valence electrons relaxed (ΔSCF). Our own script subtracts the reference crystal's result", "program": "VASP 6.6.1", "known_error": "Our only tests on magnets were ten lines of Fe, Co, Ni, NiO, Co₃Sn₂S₂, CuBi₂O₄ and VN (to which r²SCAN gives moments), of which divalent Cu's lay 1.5 eV below the measured one, and the others from 0.7 below to 0.4 above, while in ionic oxides without moments most lines were about 1 eV too high."}, "notes": ["Counted from the valence band's top, as the known error's measurements of such crystals are too, a shift tells as much of that top as of the atom's charge. Counted from the Fermi level, as most spectra are, the line would lie higher by up to that top's real distance from the conduction band. The top is r²SCAN's, whose error differs between kinds of state, so a small shift between two crystals with unlike tops may be the functional's.", "A positive shift is a higher binding energy than the reference's. The initial-state part is from the level's depth in the ground state, and the screening part is positive where the hole is screened less well than in the reference. Satellites, vibrations and surfaces are left out.", "The level's depth is from the crystal's own cell, and the screening part from two runs of the supercell with the same settings, with the hole and without. There the hole's atom is a species of its own, and the others may have softer PAW files.", "The reference was calculated at its measured structure.", "The remaining notes are on the crystal's structure and ground state.", "In our tests on oxides, the gap in r²SCAN with a U missed measured ones by 0.5 eV on average, and was about as often too wide as too narrow.", "r²SCAN+U can choose the wrong magnetic order, or give one to a crystal that really has none."], "caution": "Some of these results are doubtful; see the notes after them.", "values": {"binding_energy_shift_eV": null, "counted_from": "the valence band's top", "reference_counted_from": "the Fermi level"}, "structure": {"cell": {"a": 8.631, "b": 5.074, "c": 5.545, "beta": 123.34}, "sites": [["V", "8f", 0.0955, 0.2469, 0.0482], ["O", "4e", 0, 0.0696, 0.25], ["O", "8f", 0.1527, 0.4, 0.7579]], "relaxed_in": "r²SCAN+U (U = 1 eV on V)", "starting_structure": "a measured one from the Crystallography Open Database"}, "ground_state": {"method": "r²SCAN+U", "program": "our DFT code", "energy_above_hull_meV_per_atom": 0, "magnetic_order": "antiferromagnetic"}, "notes_on_the_results": {"notes": ["Without any hole, VASP's electrons ended with other moments or a much narrower gap, and so not in the crystal's own state. These numbers are that other state's, and aren't counted as this crystal's values.", "These are the figures that aren't counted. V: 512.38 eV, which is 0.28 higher than in vanadium: +0.54 from the level's depth in the ground state, and −0.26 from the screening of the hole.", "The spins were started in the crystal's antiferromagnetic order, but without its U. The reference, vanadium, is calculated with no moments allowed, so any shift includes what the moments themselves do. The calculated moment on V, if it is real, would split the line into a multiplet. That is left out, since the level is averaged over both spins, so a spectrum's tallest peak may lie elsewhere. The hole changes its atom's valence moment from 1.4 to 2.4 μB. A real line then has satellites, and this is the energy of its best screened part.", "The permittivity couldn't be calculated, so the supercell is left charged, with no correction for that. The energies may be too low by 0.1 to 0.3 eV.", "The remaining notes are on the crystal's structure and ground state.", "Against the structure on which the magnetic orders were first compared, the lowest one's relaxation strains the crystal by up to 2.5% and shifts atoms by up to 0.07 Å."]}, "run_times": {"this_property": ["VASP, r²SCAN ground state with its core levels, 2 runs: 14 s (1 atom, 25×25×25 k-mesh) and 14 min (20 atoms, 200 k-points, spin-polarised) on 16 vCPUs (AMD EPYC).", "VASP, r²SCAN ΔSCF core-level binding energy from a ground state and a core-hole run, 2 runs: 2.9 min (27 atoms, 4×4×4 k-mesh) and 38 min (80 atoms, 2×2×2 k-mesh, spin-polarised) on 16 vCPUs (AMD EPYC).", "Together these used 15 vCPU-hours.", "Its runs, timed or not, include those on its reference."]}}